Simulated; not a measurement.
{"formula": "Ni2AsTe", "space_group": "P-6m2", "property": "plasma frequency and Fermi velocity", "method": {"name": "r²SCAN", "program": "The DFT code and BoltzTraP2 26.3.1", "known_error": "In our tests on 28 metals, its plasma frequencies missed the measured ones by 13% in the median and were mostly too high, most of all in the magnets Fe and FeSn, at 1.7 and 2.6 times the measured."}, "notes": ["BoltzTraP2 interpolated the bands from 1482 irreducible k-points. The sums over the Fermi surface are at 300 K, without spin–orbit coupling. The plasma frequency is Drude's, unscreened. All electrons are taken to have one mean free path λ, which isn't calculated. Correlations that make electrons heavier are left out."], "values": {"plasma_frequency_eV": 5.7, "rms_fermi_velocity_1e5_m_per_s": 5.72, "resistivity_times_mean_free_path_1e-16_ohm_m2": 9.24, "lowest_plasma_frequency_eV": 5.63, "highest_plasma_frequency_eV": 5.82, "resistivity_times_mean_free_path_along_best_axis_1e-16_ohm_m2": 8.72, "resistivity_times_mean_free_path_along_worst_axis_1e-16_ohm_m2": 9.53}, "structure": {"cell": {"a": 3.803, "c": 5.169}, "sites": [["Ni", "2g", 0, 0, 0.2353], ["As", "1c", "1/3", "2/3", 0], ["Te", "1f", "2/3", "1/3", 0.5]], "relaxed_in": "r²SCAN", "starting_structure": "a calculated one from the Alexandria database"}, "ground_state": {"method": "r²SCAN", "program": "dft", "energy_above_hull_meV_per_atom": 87, "magnetic_order": "none"}, "notes_on_the_results": {"notes": ["The plasma frequency is 5.63 eV in the ab plane and 5.82 along c, with a root mean square of 5.70. On their own k-mesh, these sums have 0.62 states per eV and atom at the Fermi level.", "The resistivity times λ is 9.53 × 10⁻¹⁶ Ω m² in the ab plane and 8.72 along c, with a harmonic mean of 9.24."]}, "run_times": {"this_property": ["r²SCAN single point with band energies, 6 runs (4 atoms, 800 k-points): from 10 s (bands at 95 k-points) to 22 s (bands at 610 k-points) on 4 vCPUs (AMD EPYC), summing to 99 s.", "r²SCAN single point with band energies (4 atoms, 800 k-points, bands at 1,482 k-points): 16 s on 16 vCPUs (AMD EPYC).", "BoltzTraP2, band interpolation and Boltzmann transport, 4 runs (4 atoms, 6 bands): from 11 s (231 irreducible k-points) to 36 s (1,482 irreducible k-points) on 4 vCPUs (AMD EPYC), summing to 75 s.", "Together these used 16 vCPU-minutes."]}}